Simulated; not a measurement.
{"formula": "Ba3PdIn3Sn2", "space_group": "P-62m", "property": "orbital make-up of the electronic states", "method": {"name": "r²SCAN, with Löwdin's projections of the states", "program": "our DFT code", "known_error": "In our tests on 61 crystals, our DFT code and VASP agreed within 0.05 eV on a centre and 1 point on a share nine times in ten, but another choice of orbitals often changes a share by 10 to 60% of itself, and typically moves a centre by 0.1 eV, or by 0.3 for an early metal's d and 0.7 for a metal's p."}, "notes": ["Our DFT code projects the states on free atoms' orbitals, made orthogonal by Löwdin's method, and our own script averages over energy, so counts and shares are approximate.", "A shell's centre is the mean energy of the middle 80% of its filled states, over all its element's atoms, and its marks are the means around their 10% and 90% points. Its count includes its share of the bonds, so a formally empty shell has one too.", "Energies are from the Fermi level, and states are counted down to −12 eV, or −17 for Ba 5p, In 5s, In 5p, Sn 5s and Sn 5p. A shell may have gaps between its marks, so its centre is a mean and needn't be a level. Weight in a distant band can pull a mark far out, and the centre too.", "Densities of states are of both spins, and are converged to about 5%, except beside narrow peaks and in dips. Those at the Fermi level are averaged over about 0.1 eV, so beside a steep edge they take in its tail.", "The rest of the states lies in shells that aren't named, such as most elements' outer s, or in no orbital, as between the atoms. Most metals' empty p shells aren't projected on, so their neighbours' counts and shares take in part of that weight.", "The empty d shell of Ba is projected on for the shares, and not for the counts.", "The d shell of Ba is wide enough to take in part of the neighbours' states, so its weight at the Fermi level can be too high.", "These states are calculated without spin–orbit coupling, which would split Ba 5p, In 5p and Sn 5p."], "structure": {"cell": {"a": 8, "c": 5.078}, "sites": [["Ba", "3f", 0.4028, 0, 0], ["Pd", "1a", 0, 0, 0], ["In", "3g", 0.7745, 0, 0.5], ["Sn", "2d", "1/3", "2/3", 0.5]], "relaxed_in": "r²SCAN", "starting_structure": "a calculated one from the Alexandria database"}, "values": {"filled_shells": {"Ba 5p": {"electrons_per_atom": 6.0, "centre_eV": -13.59, "lower_mark_eV": -13.8, "upper_mark_eV": -13.0}, "Pd 4d": {"electrons_per_atom": 9.4, "centre_eV": -2.58, "lower_mark_eV": -3.2, "upper_mark_eV": -2.1}, "In 5s": {"electrons_per_atom": 1.3, "centre_eV": -5.16, "lower_mark_eV": -7.5, "upper_mark_eV": -1.7}, "In 5p": {"electrons_per_atom": 2.2, "centre_eV": -2.4, "lower_mark_eV": -7.5, "upper_mark_eV": -0.4}, "Sn 5s": {"electrons_per_atom": 1.6, "centre_eV": -6.77, "lower_mark_eV": -7.9, "upper_mark_eV": -3.6}, "Sn 5p": {"electrons_per_atom": 3.4, "centre_eV": -1.47, "lower_mark_eV": -5.3, "upper_mark_eV": -0.4}}, "states_at_the_fermi_level_per_eV_per_atom": 0.57, "mean_states_per_eV_per_atom_in_ranges_from_the_fermi_level": {"−1.5 to 0 eV": 0.66, "−0.3 to 0 eV": 0.55, "0 to 0.3 eV": 0.45, "0 to 1.5 eV": 0.43}, "shares_at_the_fermi_level_percent": {"In 5p": 34, "Ba 5d": 29, "Sn 5p": 19, "In 5s": 7, "Pd 4d": 5, "Sn 5s": 1, "the rest": 6}, "states_at_the_fermi_level_per_eV_per_atom_of_its_element": {"Ba 5d": 0.49, "Pd 4d": 0.24, "In 5s": 0.11, "In 5p": 0.58, "Sn 5s": 0.024, "Sn 5p": 0.49}}, "ground_state": {"method": "r²SCAN", "program": "our DFT code", "energy_above_hull_meV_per_atom": 103, "magnetic_order": "none"}, "notes_on_the_results": {"notes": ["Within 1.5 eV of the Fermi level the density of states, per eV and atom and averaged over about 0.1 eV, is highest (0.93) at −0.70 eV. It stays above half of that from −1.88 to −0.38 eV, which reaches beyond those 1.5 eV. Within 1.5 eV of the Fermi level it is lowest (0.25) at +0.40 eV."]}, "run_times": {"this_property": ["Our DFT code, r²SCAN single point with density of states, 2 runs (9 atoms, 175 k-points, 1,300-point k-mesh for the density of states): 19 to 20 s each on 16 vCPUs (AMD EPYC).", "Of these, the runs added for the analysis of the shells (methods run: r²SCAN) used 5.1 vCPU-minutes.", "Of these, the runs added for the analysis of the Fermi level (methods run: r²SCAN) used 5.3 vCPU-minutes.", "A calculation may also rest on runs that weren't added for it."]}}